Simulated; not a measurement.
{"formula": "HfVCr", "space_group": "Imma", "property": "altermagnetism and spin splitting", "method": {"name": "r²SCAN", "program": "The DFT code and BoltzTraP2 26.3.1", "known_error": "Its classing of a given order agreed with a second analysis for all 137 antiferromagnets in our tests, and r²SCAN overstated the largest splitting by 40% in the one metal that we set against photoemission (Yang et al., arXiv:2405.12575)."}, "notes": ["The remaining notes are on the crystal's structure and ground state.", "r²SCAN puts the magnetic metals Cr, Fe and Co too low in energy beside many of their compounds, so one that has been made can seem unstable, most of all where that element is among its competing phases.", "r²SCAN can give a metal moments that are too large, or that the real one lacks, and can choose the wrong order."], "caution": "The crystal's structure or ground state is in some doubt; see the notes after the results.", "structure": {"cell": {"a": 5.069, "b": 5.143, "c": 7.354}, "sites": [["Hf", "4e", 0, 0.25, 0.6259], ["V", "4a", 0, 0, 0], ["Cr", "4c", 0.25, 0.25, 0.25]], "relaxed_in": "r²SCAN", "starting_structure": "a calculated one from the Open Quantum Materials Database"}, "values": {"is_altermagnet": true, "largest_spin_moment_within_a_sphere_μB": 2.03, "wave_type": "d", "mean_splitting_in_the_top_1_eV_of_filled_states_eV": 0.108, "mean_splitting_in_the_bottom_1_eV_of_empty_states_eV": 0.12, "largest_splitting_in_those_filled_states_eV": 0.766, "largest_spin_polarisation_of_a_current_percent": 19, "is_clearly_below_other_sorts_of_order": null, "best_other_order_less_best_altermagnet_meV_per_magnetic_atom": 35}, "ground_state": {"method": "r²SCAN", "program": "dft", "energy_above_hull_meV_per_atom": 32, "magnetic_order": "antiferromagnetic"}, "notes_on_the_results": {"notes": ["In the calculated order, spins are opposed in all of the Cr–Cr pairs at 2.53 Å. The real crystal's pattern can be another.", "It is an altermagnet, of d-wave type. No translation or inversion takes one spin's atoms to the other's, but a twofold rotation does. So the two spins' bands are split, with a sign that changes across two surfaces through Γ. Of the orders that were searched, the best that isn't an altermagnet lies 35 meV per Cr higher. An order that alternates from cell to cell is no altermagnet. For each of the 5 distinct ways to double the cell, the one that is most like this order was also run, with no atom moved from this order's own relaxed structure. The lowest of those, which alternates across the (011) planes, lies 41 meV per Cr higher. The energy that is given for the best other order counts the lowest of the doubled cells too.", "The splittings leave out spin–orbit coupling, and are between each band and the same band of the other spin at its k-point. A mean splitting is over a mesh of 1,009 k-points that is skewed to keep off the planes where symmetry allows no splitting. The largest splitting found in the top 1 eV of the filled states is 0.77 eV, between −0.02 and +0.75 eV from the Fermi level, at a point near k = (0.24, 0.07, 0.38). Bands are paired in order of energy, which understates a splitting where they cross. By BoltzTraP2, at 300 K and with one relaxation time for both spins, a current is polarised by up to 19%, one way roughly along [3 0 2] and the other way roughly along [3 0 −2]. Here k is in the reciprocal axes of the conventional cell.", "The remaining notes are on the crystal's structure and ground state.", "In its magnetic order, a distortion strains the crystal by up to 0.5%, which is averaged out in the structure that is given."]}, "run_times": {"this_property": ["r²SCAN single point with band energies (6 atoms, 10×10×10 k-mesh, bands at 504 k-points, spin-polarised): 69 s on 16 vCPUs (AMD EPYC).", "BoltzTraP2, band interpolation and Boltzmann transport for one spin (6 atoms, 8 bands, 1,099 irreducible k-points): 9 s on 16 vCPUs (AMD EPYC).", "r²SCAN single point, 6 runs (spin-polarised): from 29 s to 87 s (both of those: 12 atoms, 256 k-points) on 16 vCPUs (AMD EPYC), summing to 5.2 min.", "Together these used 1.7 vCPU-hours."]}}